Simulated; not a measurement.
{"formula": "TaCo4Ga3", "space_group": "I4/mmm", "property": "relaxed structure and formation energy", "method": {"name": "r²SCAN", "program": "dft", "known_error": "On magnetic metals in our tests, it missed measured formation enthalpies by 0.08 eV per atom and volumes by 2% on average. Its competing phases and elements may have used any of our builds. Put on one zero, their energies agreed within 0.13 meV per atom in nine of ten, but about one magnetic run in fifty ended in another state."}, "notes": ["A learned potential took the relaxation's first steps, and DFT finished it. No distortion of lower symmetry was looked for, except any that an order of spins or orbitals brings, so the crystal may be unstable against one.", "The values with spin–orbit coupling rest on a further run, with no atom moved and the spins started along c. All the others leave it out.", "The hull is built from a list of measured and predicted phases of these elements, in the same method. Most of those were relaxed by a learned potential and then loosely by DFT, which in a few left the potential's cell as it was.", "In our tests the cohesive energies of 22 transition metals missed by 0.4 eV per atom on average, and a compound carries its elements' errors in proportion.", "The states at the Fermi level are averaged over about 0.1 eV.", "A label such as Ga1 counts that element's sites, in the structure's order.", "The formation energy is relative to bcc Ta, ferromagnetic fcc Co (lower in r²SCAN than its usual form) and α-Ga.", "Our list of phases has no other structure of this formula, so none was compared.", "r²SCAN puts the magnetic metals Cr, Fe and Co too low in energy beside many of their compounds, so one that has been made can seem unstable, most of all where that element is among its competing phases. In our tests, the formation energies of CoSb, Co₂P, Zr₂Co, HfCo₂, FeGe, FeSi and Cr₃Si lay about 0.1 to 0.2 eV per atom above measured ones, but those of Pt's alloys with Cr or Fe (CrPt₃, FePt, FePt₃ and Fe₃Pt) lay about as far below.", "r²SCAN can give a metal moments that are too large, or that the real one lacks, and can choose the wrong order."], "values": {"formation_energy_eV_per_atom": -0.265, "energy_above_hull_meV_per_atom": 15, "cohesive_energy_eV_per_atom": 4.69, "band_gap_eV": 0.0, "states_at_fermi_level_per_eV_per_atom": 0.27, "unenhanced_sommerfeld_coefficient_mJ_per_K2_per_mol_of_atoms": 0.64, "density_g_per_cm3": 10.56, "volume_Å3_per_atom": 12.3, "magnetic_order": "ferromagnetic", "kind_of_order_is_decided_in_this_method": true, "net_moment_μB_per_formula_unit": 2.68, "formation_energy_with_spin_orbit_eV_per_atom": -0.266, "band_gap_with_spin_orbit_eV": 0.0, "states_at_fermi_level_with_spin_orbit_per_eV_per_atom": 0.28, "dimensions_of_bonding": 3, "is_polar": false, "nearest_neighbours_Å": {"Co–Ga": 2.5, "Ta–Co": 2.54}, "neighbours": {"Ta": "8 Co at 2.54 Å and 6 Ga at 2.91 Å", "Co": "6 Ga (4 at 2.50 and 2 at 2.54 Å), 2 Ta at 2.54 Å and 6 Co (1 at 2.84, 4 at 2.91 and 1 at 2.97 Å)", "Ga1": "8 Co at 2.54 Å, 2 Ga at 2.90 Å and 4 Ta at 2.91 Å", "Ga2": "8 Co at 2.50 Å, 5 Ga (1 at 2.90 and 4 at 2.91 Å) and 1 Ta at 2.91 Å"}, "lowest_mixture_of_other_formulas": [{"formula": "CoGa", "space_group": "Pm-3m", "share_of_atoms": 0.5, "formation_energy_eV_per_atom": -0.189, "structure_is_from": "the Materials Project"}, {"formula": "Co2TaGa", "space_group": "Fm-3m", "share_of_atoms": 0.5, "formation_energy_eV_per_atom": -0.37, "structure_is_from": "the Materials Project"}], "energy_above_that_mixture_meV_per_atom": 15}, "structure": {"cell": {"a": 4.113, "c": 11.63}, "sites": [["Ta", "2a", 0, 0, 0], ["Co", "8g", 0, 0.5, 0.1279], ["Ga", "2b", 0, 0, 0.5], ["Ga", "4e", 0, 0, 0.2502]], "relaxed_in": "r²SCAN", "before_relaxation": {"source": "a calculated one from the Alexandria database", "space_group": "I4/mmm", "cell": {"a": 4.142, "c": 11.757}, "sites": [["Ta", "2a", 0, 0, 0], ["Co", "8g", 0, 0.5, 0.1278], ["Ga", "2b", 0, 0, 0.5], ["Ga", "4e", 0, 0, 0.2501]]}}, "notes_on_the_results": {"notes": ["The relaxed crystal is itself among the listed phases, one from Alexandria.", "Its electrons could fill whole bands, but these overlap the next by at least 1.66 eV."]}, "run_times": {"relaxation_and_ground_state": ["The learned potential PET-OMat, first guess at the structure, which DFT may not use (8 atoms): 8 s on 4 vCPUs (AMD EPYC).", "r²SCAN single point, 2 runs (8 atoms, spin-polarised): 7 s (100 k-points) and 32 s (864 k-points) on 4 vCPUs (Intel Xeon).", "r²SCAN relaxation (8 atoms, 400 k-points, spin-polarised, 6 steps): 15 s on 16 vCPUs (AMD EPYC).", "r²SCAN single point, 9 runs (light settings): from 7 s (8 atoms, 400 k-points) to 26 s (16 atoms, 196 k-points, spin-polarised) on 4 vCPUs (AMD EPYC), summing to 2.4 min.", "r²SCAN single point, 6 runs (16 atoms, spin-polarised): from 10 s (200 k-points, light settings) to 28 s (432 k-points) on 16 vCPUs, summing to 99 s.", "r²SCAN single point (16 atoms, 196 k-points, spin-polarised, light settings): 43 s on 4 vCPUs (AMD EPYC).", "r²SCAN relaxation, 4 runs (16 atoms, spin-polarised): from 22 s (196 k-points, 6 steps) to 63 s (200 k-points, 6 steps) on 16 vCPUs, summing to 2.3 min.", "r²SCAN single point with band energies (8 atoms, 864 k-points, bands at 187 k-points, spin-polarised): 9 s on 16 vCPUs (AMD EPYC).", "r²SCAN single point with density of states (8 atoms, 243 k-points, 1,944-point k-mesh for the density of states, spin-polarised): 20 s on 4 vCPUs (AMD EPYC).", "r²SCAN+SOC single point with density of states (8 atoms, 243 k-points, 1,944-point k-mesh for the density of states): 51 s on 16 vCPUs (AMD EPYC).", "Together these used 1.7 vCPU-hours."]}}